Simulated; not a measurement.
{"step": "SiH2I* → SiHI* + H*", "face": "NbSi₂(10-12)", "about": "Part of a network of reactions for the thermal atomic layer deposition of NbSi2 on itself. The slab was cut from the crystal at rev-vdW-DF2's lattice (a = 4.810, c = 6.607 Å), and is 7.6 Å thick, with its lowest 52% of atoms held and Si outermost. In rev-vdW-DF2 it had the lowest surface energy, by only 1 to 3%, of 24 endings of 6 low-index faces that aren't polar, each in its smallest cell, at chemical potentials midway between those of the film's equilibria with its two neighbouring solids. In rev-vdW-DF2's tests of this slab with Cl, CO and an adatom, a finer k-mesh than the energies' moved an energy of adsorption by up to 0.006 eV (0.5%), a wider cell (where the site was the same) by 0.01 eV (1.0%), and more held layers by 0.03 eV (2.5%), where the percentages are of those energies' mean size.", "method": "Plane-wave PAW DFT in our DFT code. rev-vdW-DF2 made the structures and vibrations, from starts that learned potentials proposed, and r²SCAN+rVV10, optB88-vdW and RPBE are single points on those structures. optB88-vdW is close kin to rev-vdW-DF2, so their agreement shows little, and RPBE has no dispersion, so it binds large fragments too weakly. A star marks what is adsorbed. Each fragment is alone in its cell on a clean face, where a film that grows is crowded and rough. Energies are electronic, with no zero-point energy unless they say so. The slab is Nb27Si60, with its lowest 45 atoms held, in a cell of 1.53 nm² by 25 Å, with a dipole correction. Its k-mesh is 2×2 shifted for structures and 3×3 shifted for energies, which are extrapolated from a Gaussian smearing of 0.2 eV. Each energy had a search for lower electronic states. rev-vdW-DF2's also tested for a magnet, and the other methods have spin only where it found one. Wavenumbers are with the slab held still, so by the reduced mass the stretch of a bond to one of its atoms is too low, by up to about half where that atom is much the lighter. Reactants and products are each at their lowest found, and apart, from runs that aren't among those timed here. Atoms count as bonded within 1.22 times the sum of their covalent radii plus 0.1 Å, and hollows of different stacking aren't told apart.", "search": "The learned potential PET-MAD began 18 scans and 40 guesses with the bonds half made, and refined the lowest, which it also tried at 24 other places. Another learned potential climbed from 32 copies of the lowest tops. A second search began from a low pose of SiH2I* that DFT had relaxed, and DFT also tried pulling that apart. DFT tried 6 of the lowest paths, and a lower one may exist. Moves between sites and conformers are taken to be faster than the step. One calculator jumped between all these structures, which is the likely cause of any warning on its trajectory's energy.", "known_errors": ["Against 15 barriers of small molecules on Ru, Rh, Ir and NiAl, derived from measurements (three are those of functionals that match molecular beams, one of them RPBE), the mean absolute error was 0.41 eV (46% of the mean size) in rev-vdW-DF2, 0.50 (55%) in r²SCAN+rVV10, 0.35 (39%) in optB88-vdW and 0.16 (18%) in RPBE. On average rev-vdW-DF2 put the 7 from the gas 0.56 eV (77%) too low, the 5 splittings on the surface 0.29 eV (31%) too low and the 3 recombinations 0.28 eV (22%) too high. In rev-vdW-DF2, 29 differences between them of over 0.2 eV (0.87 on average) were 58% off, and 86% had the right sign. So rev-vdW-DF2 missed our pass mark (0.2 eV and 25%, with differences under 50% off and 85% right in sign). RPBE met it. Trends between faces are barely tested. No measured case had a halogen, a precursor or a large ligand, or was on Mo or a silicide.", "A random 162 steps were searched again on PET-MAD alone, about three times as hard and from another seed. In rev-vdW-DF2 its top was over 0.1 eV lower (about 14% of a typical barrier) in 24, and that much higher in 11. Only 10 of the lower ones were converged saddles that lead to the products, and those were at most 0.5 eV lower.", "As a test of the program alone, VASP made r²SCAN+rVV10 single points on the same structures for 1099 steps of smaller fragments without spin. Its barriers differed from our DFT code's by a mean 0.004 eV (0.6% of their mean size), and by at most 0.03."], "outcome": "The top is a saddle that was converged on DFT's forces, with a negative curvature along its mode. DFT relaxations from its two sides gave the structures before and after it. Those could stop at 0.05 eV/Å, so either may be a shelf and no true minimum.", "top_above_the_reactants_eV": {"r²SCAN+rVV10": 0.17, "optB88-vdW": 0.24, "RPBE": 0.15}, "reaction_energy_eV": {"rev-vdW-DF2": -0.18, "r²SCAN+rVV10": -0.26, "optB88-vdW": -0.18, "RPBE": -0.22, "range": "0.08 eV, 38% of their mean size (0.08 eV without RPBE)", "signs": "agree"}, "rates": {"about": "By transition-state theory, at kT/h over the highest in free energy of the top and the two sides, with no tunnelling, diffusion or count of equivalent paths. Where two fragments meet, a constant is per site, and is to be multiplied by both coverages. The adsorbate's atoms vibrate harmonically on a rigid slab, with imaginary modes and those under 50 cm⁻¹ raised to that, which understates the entropy of what is loosely bound.", "°C": [200, 300, 400], "forward": {"rev-vdW-DF2_zero_point_change_to_the_top_eV": -0.06, "rev-vdW-DF2_prefactor_over_the_top_at_300_°C_per_s": "5.4e+12", "log10_rate_constant_per_s": {"rev-vdW-DF2": [11.2, 11.5, 11.7], "r²SCAN+rVV10": [11.5, 11.7, 11.9], "optB88-vdW": [10.8, 11.2, 11.4], "RPBE": [11.7, 11.9, 12.1], "range": [0.9, 0.7, 0.7], "range_without_RPBE": [0.7, 0.5, 0.5]}}, "backward": {"rev-vdW-DF2_zero_point_change_to_the_top_eV": -0.04, "rev-vdW-DF2_prefactor_over_the_top_at_300_°C_per_s": "6.3e+12", "log10_rate_constant_per_s": {"rev-vdW-DF2": [9.0, 9.7, 10.2], "r²SCAN+rVV10": [8.6, 9.4, 9.9], "optB88-vdW": [8.7, 9.5, 10.0], "RPBE": [9.2, 9.9, 10.4], "range": [0.6, 0.5, 0.5], "range_without_RPBE": [0.4, 0.3, 0.3]}}}, "in_rev-vdW-DF2": {"apart": {"SiH2I*": "Si to 2 Nb and 2 Si; H to 1 Nb; I to 1 Nb and 1 Si", "H*": "H to 1 Nb and 1 Si", "SiHI*": "Si to 2 Nb and 2 Si; H to 1 Nb"}, "along_the_path": {"before": {"eV_against_the_top_on_the_structures_mesh": -0.03, "parting_Si1–H2_Å": 1.74, "bonded": "Si to 2 Nb and 2 Si; H to 1 Nb (×2)"}, "top": {"eV_against_the_top_on_the_structures_mesh": 0.0, "parting_Si1–H2_Å": 1.96, "bonded": "Si to 2 Nb and 2 Si; H to 1 Nb (×2)"}, "after": {"eV_against_the_top_on_the_structures_mesh": -0.3, "parting_Si1–H2_Å": 2.71, "bonded": "Si to 2 Nb and 2 Si; H to 1 Nb and 1 Si (×2)"}}, "at_the_top": {"bonds_to_the_slab_Å": {"Si1–Si(s)": [2.5, 2.5], "Si1–Nb(s)": [2.59, 2.65], "H2–Nb(s)": [1.91], "H3–Nb(s)": [1.88]}, "own_bonds_Å": {"Si1–H3": 1.74, "Si1–I4": 2.48}, "bader_charge_e": -0.63, "bader_charges_e": {"Si1": 0.71, "H2": -0.4, "H3": -0.49, "I4": -0.45}, "work_function_eV": {"clean": 4.98, "with_it": 5.0}, "d_band_centre_of_the_bonded_atoms_when_clean_eV": 0.6, "largest_move_of_a_slab_atom_Å": 0.14, "wavenumbers_cm-1": "451i 31 34 103 222 273 400 517 712 1034 1375 1435", "structure_Å": "Si1 0.00 0.00 0.46; H2 0.47 -1.90 0.59; H3 -1.58 -0.73 0.41; I4 -0.24 0.28 2.91; Nb(s) -1.77 -0.48 -1.45; Nb(s) 1.25 -1.62 -1.13; Si(s) -0.85 2.08 -0.62; Si(s) 2.16 0.90 -0.41"}}, "notes": ["Past the top further bonds part, to give SiI* + 2 H*, so the path doesn't end at the equation's products, and any backward rate follows only from detailed balance."], "doubts": ["Some of these results are doubtful; see the notes after them."], "notes_on_the_results": {"doubts": ["SiH2I* is 0.26 eV higher in rev-vdW-DF2 in the lowest pose found with no bond past the usual limit."]}, "run_times": ["a search for a fragment's poses with the learned potential PET-MAD (91 atoms): 212 s on 16 vCPUs (AMD EPYC).", "a search for a step's saddles with the learned potential PET-MAD, 2 runs (91 atoms): 964 to 1,213 s each on 16 vCPUs (AMD EPYC, Intel Xeon).", "rev-vdW-DF2 search for a saddle and its ends in our DFT code, with the learned potential PET-MAD choosing the steps, 5 runs (91 atoms): 360 to 4,584 s each on 16 vCPUs (AMD EPYC, Intel Xeon).", "rev-vdW-DF2 relaxation of a slab in our DFT code (87 atoms): 33 s on 16 vCPUs (AMD EPYC).", "rev-vdW-DF2 single point on a slab in our DFT code, with a search for lower electronic states, 3 runs (87 to 91 atoms): 16 to 177 s each on 16 vCPUs (AMD EPYC).", "r²SCAN+rVV10 single point on a slab in our DFT code, with a search for lower electronic states, 2 runs (87 to 91 atoms): 89 to 108 s each on 16 vCPUs (AMD EPYC).", "optB88-vdW single point on a slab in our DFT code, with a search for lower electronic states, 2 runs (87 to 91 atoms): 48 to 155 s each on 16 vCPUs (AMD EPYC, Intel Xeon).", "RPBE single point on a slab in our DFT code, with a search for lower electronic states, 2 runs (87 to 91 atoms): 24 to 35 s each on 16 vCPUs (AMD EPYC).", "searches for saddles and their ends with a learned potential, and not DFT (91 atoms): 21 s on one shared H100.", "rev-vdW-DF2 relaxation of a held top in our DFT code, with the learned potential PET-MAD choosing the steps (91 atoms): 73 s on 16 vCPUs (AMD EPYC).", "rev-vdW-DF2 force constants of an adsorbate by finite differences in our DFT code (91 atoms): 319 s on 16 vCPUs (AMD EPYC)."]}